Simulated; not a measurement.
{"formula": "Al11O15N", "space_group": "P1", "property": "point defect", "of": {"defect": "F on O's site", "site": ["O", "1a", 0.4975, 0.9958, 0.2508]}, "method": {"name": "HSE06 supercell at one k-point, with the atoms held where r²SCAN left them after a search in PBEsol, and corrected for its size", "program": "VASP 6.6.1, with our DFT code for the band gap and the permittivities, and pydefect 0.10.1 for the correction"}, "notes": ["Charges from +1 to −1 were calculated, in a supercell of 108 atoms whose images lie 11.1 Å apart. There, at one mean-value k-point, away from Γ, VASP relaxed 13 defect structures with PBEsol, and then, with r²SCAN, the best at each charge that the defect held. A relaxation stops, often at its first step in the second functional, once it is predicted to gain under 4 meV more in the first or 8 meV in the second, and that gain is counted. One that runs out of steps may have up to 50 meV left. The size correction (after Kumagai and Oba) uses a static permittivity of 8.5 to 9.1 by axis. Of three sites it is on the one that is lowest at a charge of +1, by 0.97 and 1.24 eV in PBEsol. Its other charges were started only there, and on another site its levels may differ. Of the 15 sites that O has, only three were calculated.", "But for a few atoms, the crystal's cell is nearly 2 copies of a smaller one. The smaller cell's bands and phonon branches are folded into this one's zone, so a gap may be direct, or a state or mode lie at Γ, only by that folding.", "Only the nearest neighbours are listed, so longer bonds may be left out.", "The remaining notes are on the crystal's structure and ground state.", "The gap in r²SCAN is typically 20 to 30% too narrow, by our tests."], "caution": "Some of these results are doubtful; see the notes after them.", "values": {"host_band_gap_eV": 5.96, "stable_charges": null, "transition_levels": [{"charges": "+1/-1", "above_valence_band_eV": null, "below_conduction_band_eV": null}]}, "structure": {"cell": {"a": 5.58, "b": 5.642, "c": 7.872, "alpha": 89.85, "beta": 88.84, "gamma": 89.77}, "sites": [["Al", "1a", 0, 0, 0], ["Al", "1a", 0.0009, 0.4875, 0.0002], ["Al", "1a", 0.0145, 0.2455, 0.6168], ["Al", "1a", 0.0311, 0.7396, 0.3555], ["Al", "1a", 0.2668, 0.2421, 0.2382], ["Al", "1a", 0.2721, 0.7498, 0.7372], ["Al", "1a", 0.5007, 0.745, 0.1191], ["Al", "1a", 0.5196, 0.236, 0.8568], ["Al", "1a", 0.5343, 0.002, 0.4844], ["Al", "1a", 0.5328, 0.4884, 0.4743], ["Al", "1a", 0.7596, 0.7499, 0.738], ["O", "1a", 0.0163, 0.9745, 0.7453], ["O", "1a", 0.0171, 0.5157, 0.7461], ["O", "1a", 0.035, 0.4869, 0.2278], ["O", "1a", 0.0365, 0.9951, 0.2283], ["O", "1a", 0.242, 0.7405, 0.978], ["O", "1a", 0.2484, 0.2436, 0.9927], ["O", "1a", 0.2812, 0.2465, 0.4818], ["O", "1a", 0.283, 0.7342, 0.4968], ["O", "1a", 0.497, 0.4889, 0.245], ["O", "1a", 0.4975, 0.9958, 0.2508], ["O", "1a", 0.5161, 0.5079, 0.7297], ["O", "1a", 0.7531, 0.2488, 0.4987], ["O", "1a", 0.7619, 0.7383, 0.4896], ["O", "1a", 0.7754, 0.7425, 0.9853], ["O", "1a", 0.7877, 0.2458, 0.972], ["N", "1a", 0.5149, 0.9737, 0.727]], "relaxed_in": "r²SCAN", "starting_structure": "a calculated one from the Materials Project"}, "ground_state": {"method": "r²SCAN", "program": "our DFT code", "energy_above_hull_meV_per_atom": 53, "magnetic_order": "none"}, "notes_on_the_results": {"notes": ["VASP then ran HSE06 on three of the defect's structures and on the perfect cell, with the atoms held. Those are the states that were stable in r²SCAN or might become so, and the hybrid hasn't tested any other charge. The valence-band top is the perfect cell's highest level, moved by r²SCAN's step from its k-point to the true top, and the gap of 6.0 eV is HSE06's by our DFT code.", "As the Fermi level rises through the gap, the defect's charge seems to go from +1 to −1. (+1/−1) isn't settled: at a charge of 0, the study in r²SCAN, with self-interaction taken out, traps its electron, and the hybrid binds it less than that study does, and by under 0.6 eV if at all, on a structure from that study. Whatever that state's energy, the charges +1 and −1 cross 5.58 eV above the valence-band top and 0.37 eV below the conduction-band bottom, so the donor level is at least that deep. The charge of −1 may not be stable at all, since the state at a charge of 0 may lie lower.", "Counting from the valence-band top, the study from r²SCAN's energies, in the same gap, has (+1/0) at 5.05 eV. That study's energy at a charge of 0 isn't plain r²SCAN's, whose self-interaction tends to spread a carrier. The trapped electron's energy is taken from its orbital, as calculated in the same structure without that carrier. Not all of that study's levels are settled.", "At a charge of +1, it has 3 Al at 1.83 to 2.14 Å, where O had 3 Al at 1.76 to 1.89 Å. At a charge of −1, it has 2 Al at 1.84 to 1.93 Å, where O had 3 Al at 1.76 to 1.89 Å (of which 1 Al is now 2.78 Å away), and one Al atom has moved 0.9 Å away from the defect's site.", "With self-interaction taken out, the study in r²SCAN traps an electron 0.91 eV from the conduction-band bottom, at a charge of 0. Methods can differ by half an eV or more on such a carrier, even on one structure.", "These further numbers aren't settled. A state at a charge of 0 isn't counted, since a carrier is bound less than in r²SCAN with its self-interaction taken out. If it is counted, then by HSE06's own states, at +1, 0 and −1, the metastable (+1/0) lies 0.27 eV below the conduction-band bottom.", "No starting structure put a second electron into the first one's distortion, so a state with two may lie lower than any here, which would deepen its level or add one.", "HSE06 often makes so wide a gap too narrow, by a few tenths of an eV or, in the widest, by over 2 eV, so levels may lie further from one edge or both than is given, and one just inside the true gap may be missed."], "on_the_method": {"known_error": "Twenty donors' levels were 0.13 eV from measured ones on average, but the eight deeper than 0.1 eV were 0.3 off and the worst 1.2."}}, "run_times": {"this_property": ["Our DFT code, r²SCAN single point (27 atoms, 36 k-points): 31 s on 4 vCPUs (Intel Xeon Platinum 8375C).", "Our DFT code, HSE06 single point with band energies (27 atoms, 24 k-points, bands at 1 k-point): 1.7 min on 16 vCPUs (AMD EPYC).", "Our DFT code, r²SCAN single point with band energies (27 atoms, 72 k-points, bands at 4 k-points): 13 s on 16 vCPUs (AMD EPYC).", "Our DFT code, r²SCAN DFPT Γ-point phonons, permittivity and Born charges with their ground state (27 atoms, 36 k-points, further k-points of its own for the field's response): 62 s on 16 vCPUs (AMD EPYC).", "pydefect, finite-size charge corrections, 19 runs: 2 to 4 s each on 4 vCPUs, summing to 42 s.", "Its runs, timed or not, include those on the perfect crystal, and the semilocal search for the defect's structures."]}}